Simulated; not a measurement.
{"formula": "YZn", "space_group": "Cmcm", "property": "plasma frequency and Fermi velocity", "method": {"name": "r²SCAN", "program": "The DFT code and BoltzTraP2 26.3.1", "known_error": "In our tests on 28 metals, its plasma frequencies missed the measured ones by 13% in the median and were mostly too high, most of all in the magnets Fe and FeSn, at 1.7 and 2.6 times the measured."}, "notes": ["BoltzTraP2 interpolated the bands from 369 irreducible k-points. The sums over the Fermi surface are at 300 K, without spin–orbit coupling. The plasma frequency is Drude's, unscreened. All electrons are taken to have one mean free path λ, which isn't calculated. Correlations that make electrons heavier are left out.", "These are the figures of the magnetic order that is given, and can change much with that order."], "caution": "The crystal's structure or ground state is in some doubt; see the notes after the results.", "structure": {"cell": {"a": 3.761, "b": 11.31, "c": 4.409}, "sites": [["Y", "4c", 0, 0.1488, 0.25], ["Zn", "4c", 0, 0.432, 0.25]], "relaxed_in": "r²SCAN", "starting_structure": "a calculated one from the Alexandria database"}, "values": {"plasma_frequency_eV": 3.76, "rms_fermi_velocity_1e5_m_per_s": 3.84, "resistivity_times_mean_free_path_1e-16_ohm_m2": 14.5, "lowest_plasma_frequency_eV": 2.91, "highest_plasma_frequency_eV": 4.49, "resistivity_times_mean_free_path_along_best_axis_1e-16_ohm_m2": 10.9, "resistivity_times_mean_free_path_along_worst_axis_1e-16_ohm_m2": 24.5, "spin_polarisation_of_current_percent": 10}, "ground_state": {"method": "r²SCAN", "program": "dft", "energy_above_hull_meV_per_atom": 31, "magnetic_order": "ferromagnetic", "kind_of_order_is_decided_in_this_method": false}, "notes_on_the_results": {"notes": ["The plasma frequency is 4.49 eV along a, 3.70 along c and 2.91 along b, with a root mean square of 3.76.", "The resistivity times λ is 10.9 × 10⁻¹⁶ Ω m² along a, 13.3 along c and 24.5 along b, with a harmonic mean of 14.5.", "The mean plasma frequency is 2.79 eV for the majority spin and 2.52 eV for the minority spin, which add in squares. In these sums the two spins have 0.57 and 0.29 states per eV and atom, with root-mean-square velocities of 3.51 and 4.40 × 10⁵ m/s. With one relaxation time, the current's spin polarisation is 10%, in favour of the majority spin.", "The remaining notes are on the crystal's structure and ground state.", "The crystal lies 31 meV per atom above another structure of this formula, a measured one (COD 1541248) in space group Pm-3m.", "The magnetic order is undecided, since a rougher run with opposed spins, which are slight within the atomic spheres, ended near or below parallel spins and wasn't followed up. DFT often gives a metal weak moments that the real one lacks, so this one's may not be real."]}, "run_times": {"this_property": ["r²SCAN single point with band energies, 3 runs (4 atoms, 2,160 k-points, spin-polarised): from 18 s (bands at 136 k-points) to 30 s (bands at 320 k-points) on 16 vCPUs (Intel Xeon), summing to 71 s.", "BoltzTraP2, band interpolation and Boltzmann transport, 2 runs (4 atoms): 5 s (10 bands, 136 irreducible k-points) and 5 s (11 bands, 369 irreducible k-points) on 4 vCPUs (AMD EPYC).", "Together these used 20 vCPU-minutes."]}}